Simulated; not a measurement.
{"formula": "Sr4ZrTi3O12", "space_group": "P4/mmm", "property": "refractive index and optical absorption", "method": {"name": "r²SCAN by independent particles, moved to HSE06's gap, without excitons, local fields, phonons or spin–orbit coupling", "program": "dft", "known_error": "In our tests on 54 crystals with direct gaps over 1.2 eV, it missed the refractive index measured below the gap by 3% on average, while Abbe numbers were about a quarter too high, and absorption near the edge was often only half the measured."}, "notes": ["The onsets share the error of HSE06's gap. In our tests on 25 oxides of early transition metals to which it gave 2 to 4 eV, HSE06 missed the measured gap, mostly an edge of absorption, by 0.4 eV on average, and was usually too wide.", "The remaining notes are on the crystal's structure and ground state.", "The gap in r²SCAN is typically 20 to 30% too narrow, by our tests."], "caution": "The crystal's structure or ground state is in some doubt; see the notes after the results.", "structure": {"cell": {"a": 3.984, "c": 15.821}, "sites": [["Sr", "2g", 0, 0, 0.1355], ["Sr", "2g", 0, 0, 0.3783], ["Zr", "1c", 0.5, 0.5, 0], ["Ti", "1d", 0.5, 0.5, 0.5], ["Ti", "2h", 0.5, 0.5, 0.2552], ["O", "2e", 0, 0.5, 0.5], ["O", "2f", 0, 0.5, 0], ["O", "2h", 0.5, 0.5, 0.134], ["O", "2h", 0.5, 0.5, 0.3779], ["O", "4i", 0, 0.5, 0.2555]], "relaxed_in": "r²SCAN", "starting_structure": "a calculated one from the Materials Project"}, "values": {"refractive_index_at_long_wavelengths": 2.15, "electronic_permittivity": 4.62, "refractive_index_at_589_nm": 2.22, "refractive_index_at_589_nm_by_polarisation": {"across c": 2.22, "along c": 2.23}, "birefringence_at_long_wavelengths": 0.014, "birefringence_at_589_nm": 0.014, "abbe_number": 21, "onset_of_direct_absorption_at_1_per_μm_eV": 3.83, "onset_above_band_gap_eV": 0.51, "onset_of_direct_absorption_at_10_per_μm_eV": 4.22, "direct_absorption_at_589_nm_per_μm": 0, "efficiency_of_an_ideal_solar_cell_0.5_μm_thick_by_direct_absorption_percent": 0.2}, "ground_state": {"method": "r²SCAN", "program": "dft", "energy_above_hull_meV_per_atom": 34, "magnetic_order": "none"}, "notes_on_the_results": {"notes": ["Every transition is moved up by 1.16 eV, which makes the least direct gap 3.67 eV, as in HSE06. The band gap in HSE06 is 3.31 eV, and without phonons nothing is absorbed between the two. The calculated cell is nearly 4 copies of a smaller one, whose bands it folds together, so the least direct gap here may be an indirect gap of that smaller cell.", "The transition across r²SCAN's least direct gap, at Γ in this cell's folded zone, is weak: its Kane energy 2|p|²/m is 0.12 eV, as a mean over polarisations (0.18 across c and 0.00 along c). That is summed over the 2 transitions within about 0.03 eV of the lowest. The first transition at that point whose mean Kane energy is 1 eV or more lies 0.38 eV higher.", "Some polarisation reaches 1 per μm at 3.81 eV, and at 3.95 eV all of them do, a spread of 0.14 eV. By axis, it is first reached at 3.81 eV across c and 3.95 eV along c.", "Up to 11 eV, the mean ε₂, smoothed by 0.1 eV, has peaks of 6.5 at 5.7 eV and 5.0 at 8.8 eV.", "The remaining notes are on the crystal's structure and ground state.", "Another structure of this formula, one from the Materials Project in space group Pmmm, lies 8 meV per atom below the crystal."]}, "run_times": {"this_property": ["HSE06 single point with band energies (20 atoms, 36 k-points, bands at 3 k-points): 16 s on 16 vCPUs (AMD EPYC).", "r²SCAN single point with independent-particle optics (20 atoms, 64 k-points, 16-point k-mesh for the optics, 177 bands, k·p interpolation between the k-points): 81 s on 4 vCPUs (AMD EPYC).", "r²SCAN single point with independent-particle optics (20 atoms, 64 k-points, 1 k-point for the optics, 71 empty bands): 18 s on 4 vCPUs (AMD EPYC).", "Together these used 11 vCPU-minutes."]}}